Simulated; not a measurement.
{"series": "BBr*, on the clean faces of conductors", "what_changes": "the face", "about": "These values are gathered from the members' own records, and the series may have further members that aren't given here. A pair of members is compared in the methods that have both. The methods disagree on it if two put it in opposite orders, each by more than any stated margin, and it's otherwise too close to tell if one is within that margin. Signs are counted likewise. A percentage is null where the mean size is within the margin. Agreement between methods doesn't show that they're right.", "quantities": [{"quantity": "the energy of BH3(g) + HBr(g) → BBr* + 2 H2(g), in eV", "methods_and_checks": ["Plane-wave PAW DFT. rev-vdW-DF2 made the structures and vibrations, from starts that learned potentials proposed, and r²SCAN+rVV10, optB88-vdW and RPBE are single points on those structures. optB88-vdW is close kin to rev-vdW-DF2, so their agreement shows little, and RPBE has no dispersion, so it binds large fragments too weakly. A star marks what is adsorbed. Each fragment is alone in its cell on a clean face, where a film that grows is crowded and rough. Energies are electronic, with no zero-point energy unless they say so. Against 9 binding energies of H, O and small molecules on Ru, Rh and Ir, derived from measurements, the mean absolute error was 0.33 eV (29% of the mean size) in rev-vdW-DF2, 0.49 (43%) in r²SCAN+rVV10, 0.33 (29%) in optB88-vdW and 0.29 (25%) in RPBE. In rev-vdW-DF2, all of them were too strong. RPBE's error is mostly that of NH₃ and two alkanes, which it binds too weakly or not at all. In rev-vdW-DF2, 7 differences between them of over 0.2 eV (0.61 on average) were 25% off, and 100% had the right sign. So rev-vdW-DF2 missed our pass mark (0.2 eV and 25%, with differences under 50% off and 85% right in sign). Trends between faces are barely tested. No measured case had a halogen, a precursor or a large ligand, or was on Mo or a compound."], "members": [{"member": "Mo(110)", "rev-vdW-DF2": -2.45, "r²SCAN+rVV10": -2.61, "optB88-vdW": -2.35, "RPBE": -1.88}, {"member": "Mo(321)", "note": "In DFT 2 of its 3 starts didn't stay whole, and the lowest of those became B* + Br*, so this minimum may be a high and short-lived one, whose energy is no guide to how strongly the face binds it.", "rev-vdW-DF2": -2.91, "r²SCAN+rVV10": -3.08, "optB88-vdW": -2.77, "RPBE": -2.26}, {"member": "W(110)", "rev-vdW-DF2": -2.66, "r²SCAN+rVV10": -2.85, "optB88-vdW": -2.55, "RPBE": -2.21}], "agreement": {"margin": 0.05, "all methods but RPBE": {"on_each_member's_sign": {"agree": 3, "disagree": 0}, "on_each_pair's_order": {"agree": 3, "disagree": 0}}, "all methods": {"on_each_member's_sign": {"agree": 3, "disagree": 0}, "on_each_pair's_order": {"agree": 2, "disagree": 0, "too_close_to_tell": 1}}, "r²SCAN+rVV10 against rev-vdW-DF2": {"on_each_member's_sign": {"agree": 3, "disagree": 0}, "on_each_pair's_order": {"agree": 3, "disagree": 0}, "mean_difference": -0.173, "mean_absolute_difference_as_percent_of_the_mean_size": 6.5, "mean_absolute_difference_in_changes_between_members_as_percent_of_their_mean_size": 6.5}, "optB88-vdW against rev-vdW-DF2": {"on_each_member's_sign": {"agree": 3, "disagree": 0}, "on_each_pair's_order": {"agree": 3, "disagree": 0}, "mean_difference": 0.117, "mean_absolute_difference_as_percent_of_the_mean_size": 4.4, "mean_absolute_difference_in_changes_between_members_as_percent_of_their_mean_size": 8.7}, "RPBE against rev-vdW-DF2": {"on_each_member's_sign": {"agree": 3, "disagree": 0}, "on_each_pair's_order": {"agree": 2, "disagree": 0, "too_close_to_tell": 1}, "mean_difference": 0.557, "mean_absolute_difference_as_percent_of_the_mean_size": 20.8, "mean_absolute_difference_in_changes_between_members_as_percent_of_their_mean_size": 43.5}}}]}